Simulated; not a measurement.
{"formula": "Rb2HfF6", "space_group": "P4_2/mnm", "property": "effective masses", "method": {"name": "r²SCAN without spin–orbit coupling or phonons, as the bare bands' conductivity masses, averaged over each edge's carriers at 300 K", "program": "The DFT code and BoltzTraP2 26.3.1", "known_error": "We have no test on bands as narrow as its holes', whose masses depend strongly on the functional, and whose real carriers often hop as small polarons, while in our tests the electrons' masses of 12 semiconductors were 8% off HSE06's."}, "notes": ["A carrier's mass is the harmonic mean over directions.", "The distance to the next band is the least at one k-point, among the states within 0.1 eV of the edge.", "A density-of-states mass gives the effective density of states at 300 K, and can lie under the conductivity mass where a band isn't parabolic.", "Values are capped at 50 mₑ. A heavier mass is only rough, and the interpolation's noise can make it far too light.", "The remaining notes are on the crystal's structure and ground state.", "The gap of a halide in r²SCAN is typically 25 to 35% too narrow, by our tests."], "structure": {"cell": {"a": 5.768, "c": 11.753}, "sites": [["Rb", "4e", 0, 0, 0.3376], ["Hf", "2a", 0, 0, 0], ["F", "4f", 0.246, 0.246, 0], ["F", "8j", 0.3313, 0.3313, 0.3756]], "relaxed_in": "r²SCAN", "starting_structure": "a calculated one from the Alexandria database"}, "values": {"electron_mass_mₑ": 0.61, "electron_density_of_states_mass_mₑ": 0.61, "effective_density_of_conduction_states_at_300_K_per_cm3": 1.2e+19, "conduction_bottom_at": "Γ", "distance_to_the_next_conduction_band_eV": 0.86, "hole_mass_mₑ": 39, "hole_masses_by_direction_mₑ": {"in the ab plane": 31, "along c": "over 50"}, "hole_density_of_states_mass_mₑ": 22, "effective_density_of_valence_states_at_300_K_per_cm3": 2.5e+21, "valence_top_at": "Γ", "distance_to_the_next_valence_band_eV": 0.0}, "ground_state": {"method": "r²SCAN", "program": "dft", "energy_above_hull_meV_per_atom": 32, "magnetic_order": "none"}, "notes_on_the_results": {"notes": ["Holes, whose edge lies at Γ: 31.3 mₑ in the ab plane and 79 along c, with a harmonic mean of 39.2. Their density-of-states mass, with all bands and valleys, is 21.8 mₑ. At the edge's own wavevector, the next band lies 0.03 eV lower. Among the states within 0.1 eV of the edge, that vertical distance falls to zero.", "The remaining notes are on the crystal's structure and ground state.", "The crystal lies 32 meV per atom above another structure of this formula, a measured one (COD 1534288) in space group P-3m1."]}, "run_times": {"this_property": ["r²SCAN single point with band energies, 2 runs (18 atoms, 32 k-points): 14 s (bands at 3 k-points) and 25 s (bands at 24 k-points) on 4 vCPUs (Intel Xeon).", "r²SCAN single point with band energies, 4 runs (18 atoms, 32 k-points): from 10 s (bands at 59 k-points) to 40 s (bands at 320 k-points) on 16 vCPUs (Intel Xeon), summing to 88 s.", "BoltzTraP2, band interpolation and Boltzmann transport (18 atoms, 18 bands, 127 irreducible k-points): 6 s on 4 vCPUs (AMD EPYC).", "Together these used 26 vCPU-minutes."]}}